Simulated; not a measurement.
{"material": "amorphous CaSiO₃ on GaN", "family": "amorphous insulators on GaN and silicon carbide", "design": {"channel": "GaN", "host": "Si", "guest": "Ca", "share": 0.5, "nitrogen": 0}, "what": "one periodic stack of amorphous CaSiO₃ and GaN(0001), with two interfaces", "formula": "Ca24Ga120H18N120O81Si24", "method": "Quenched from the melt with the learned potential PET-MAD, and partly relaxed in r²SCAN with the channel's inner planes held. The barriers use this stack's line-up, HSE06 edges for the channel, and dielectric-dependent PBE0 edges for the vibrating glass. The channel is two mirrored halves, whose backs are capped with hydrogen and face each other across a gap.", "check_against_measurements": {"summary": "Barriers for holes were compared with 18 photoemission values from three groups, mostly of simple oxides on GaN. A change of insulator within one group's values was 0.63 eV off, against 1.03 eV for predicting no change, but among the metal oxides alone it was hardly better than predicting no change. Barriers for electrons failed the same check (1.6 eV off, no better than no change), and oxynitrides, the interface's own dipole and the other properties are unchecked.", "properties": {"barrier for holes": {"bar": "missed, with an error in a change of 0.63 eV, where 0.5 was allowed and predicting no change gives 1.03", "least_change_taken_as_resolved": "0.65 eV"}}, "failed": {"barrier for electrons": "an error in a change of 1.63 eV, against a bar of 0.50 and 1.60 for predicting no change"}}, "known_limit": "Against 12 measured cases on GaN and SiC, ten of this method's conduction edges were within about 0.8 eV, as often high as low. MgO's was about 3 eV too low, and that of an oxide of Al and Ti 1.5 eV too high. So a change in the barrier for electrons between insulators was no better than predicting none.", "caveats": ["By our own rule, a cell is partly crystallised if its cations' strongest Bragg peak is over half a perfect crystal's. Glassy ones have 0.15 to 0.4 of it, and some lie between.", "The hybrid's gaps of these glasses can miss those of real films by about 2 eV either way. Silica's is 9.9 eV against a measured 8.9 (Afanas'ev and Stesmans, 2000), and MgO's barriers on GaN are 2.3 eV for holes and 0.1 for electrons, against a measured 1.2 and 2.8 (Supardan and colleagues, 2019)."], "against_photoemission": "This very pair wasn't compared. In the check's SiO₂ on GaN, the barrier for holes is within 0.1 eV of the median of 2 series of measurements (whose values span 1.2 eV). This design may miss by another amount.", "quench_ps": 13.8, "partly_crystallised": false, "strongest_bragg_peak_of_the_cations": 0.18, "barriers_ev": {"electrons": 1.409, "holes": 2.784}, "r2scan_gap_at_one_k_point_ev": 1.992, "largest_force_left_ev_angstrom": 0.11, "structure_from_learned_potential": {"lattice_angstrom": [[9.567, 5.524, 0.0], [-9.567, 5.524, 0.0], [0.0, 0.0, 49.803]], "sites_fractional": [["Ga", 0.9966, 0.4938, 0.562], ["Ga", 0.1636, 0.8302, 0.5614], ["Ga", 0.9943, 0.9936, 0.5625], ["Ga", 0.1678, 0.3335, 0.5655], ["Ga", 0.3315, 0.6686, 0.5623], ["Ga", 0.3303, 0.1567, 0.5653], ["Ga", 0.4987, 0.4962, 0.5635], ["Ga", 0.665, 0.8275, 0.5626], ["Ga", 0.5051, 0.995, 0.5633], ["Ga", 0.6637, 0.3291, 0.5615], ["Ga", 0.8306, 0.6621, 0.5629], ["Ga", 0.8324, 0.1639, 0.5636], ["N", 0.1615, 0.6619, 0.5501], ["N", 0.336, 0.9951, 0.5508], ["N", 0.1653, 0.1619, 0.552], ["N", 0.3324, 0.5004, 0.5509], ["N", 0.5006, 0.8283, 0.5493], ["N", 0.4936, 0.3244, 0.551], ["N", 0.6656, 0.6609, 0.5496], ["N", 0.8305, 0.9987, 0.5502], ["N", 0.6663, 0.1634, 0.55], ["N", 0.8313, 0.4979, 0.5498], ["N", 0.9961, 0.829, 0.5495], ["N", 0.0004, 0.3292, 0.5504], ["Ga", 0.1661, 0.6658, 0.5109], ["Ga", 0.3345, 0.0003, 0.5115], ["Ga", 0.167, 0.1666, 0.5122], ["Ga", 0.3331, 0.4999, 0.5117], ["Ga", 0.5003, 0.8327, 0.5108], ["Ga", 0.4986, 0.3319, 0.5116], ["Ga", 0.6665, 0.6658, 0.5111], ["Ga", 0.8328, 0.0002, 0.5112], ["Ga", 0.6668, 0.1659, 0.5111], ["Ga", 0.8333, 0.5004, 0.5109], ["Ga", 0.9989, 0.8327, 0.5108], ["Ga", 0.0005, 0.3324, 0.5115], ["N", 0.0, 0.5, 0.4984], ["N", 0.1667, 0.8333, 0.4984], ["N", 0.0, 0.0, 0.4984], ["N", 0.1667, 0.3333, 0.4984], ["N", 0.3333, 0.6667, 0.4984], ["N", 0.3333, 0.1667, 0.4984], ["N", 0.5, 0.5, 0.4984], ["N", 0.6667, 0.8333, 0.4984], ["N", 0.5, 0.0, 0.4984], ["N", 0.6667, 0.3333, 0.4984], ["N", 0.8333, 0.6667, 0.4984], ["N", 0.8333, 0.1667, 0.4984], ["Ga", 0.0, 0.5, 0.4591], ["Ga", 0.1667, 0.8333, 0.4591], ["Ga", 0.0, 0.0, 0.4591], ["Ga", 0.1667, 0.3333, 0.4591], ["Ga", 0.3333, 0.6667, 0.4591], ["Ga", 0.3333, 0.1667, 0.4591], ["Ga", 0.5, 0.5, 0.4591], ["Ga", 0.6667, 0.8333, 0.4591], ["Ga", 0.5, 0.0, 0.4591], ["Ga", 0.6667, 0.3333, 0.4591], ["Ga", 0.8333, 0.6667, 0.4591], ["Ga", 0.8333, 0.1667, 0.4591], ["N", 0.1667, 0.6667, 0.4462], ["N", 0.3333, 1.0, 0.4462], ["N", 0.1667, 0.1667, 0.4462], ["N", 0.3333, 0.5, 0.4462], ["N", 0.5, 0.8333, 0.4462], ["N", 0.5, 0.3333, 0.4462], ["N", 0.6667, 0.6667, 0.4462], ["N", 0.8333, 1.0, 0.4462], ["N", 0.6667, 0.1667, 0.4462], ["N", 0.8333, 0.5, 0.4462], ["N", 0.0, 0.8333, 0.4462], ["N", 1.0, 0.3333, 0.4462], ["Ga", 0.1667, 0.6667, 0.4069], ["Ga", 0.3333, 1.0, 0.4069], ["Ga", 0.1667, 0.1667, 0.4069], ["Ga", 0.3333, 0.5, 0.4069], ["Ga", 0.5, 0.8333, 0.4069], ["Ga", 0.5, 0.3333, 0.4069], ["Ga", 0.6667, 0.6667, 0.4069], ["Ga", 0.8333, 1.0, 0.4069], ["Ga", 0.6667, 0.1667, 0.4069], ["Ga", 0.8333, 0.5, 0.4069], ["Ga", 0.0, 0.8333, 0.4069], ["Ga", 1.0, 0.3333, 0.4069], ["N", 0.0, 0.5, 0.3941], ["N", 0.1667, 0.8333, 0.3941], ["N", 0.0, 0.0, 0.3941], ["N", 0.1667, 0.3333, 0.3941], ["N", 0.3333, 0.6667, 0.3941], ["N", 0.3333, 0.1667, 0.3941], ["N", 0.5, 0.5, 0.3941], ["N", 0.6667, 0.8333, 0.3941], ["N", 0.5, 0.0, 0.3941], ["N", 0.6667, 0.3333, 0.3941], ["N", 0.8333, 0.6667, 0.3941], ["N", 0.8333, 0.1667, 0.3941], ["Ga", 0.0, 0.5, 0.3548], ["Ga", 0.1667, 0.8333, 0.3548], ["Ga", 0.0, 0.0, 0.3548], ["Ga", 0.1667, 0.3333, 0.3548], ["Ga", 0.3333, 0.6667, 0.3548], ["Ga", 0.3333, 0.1667, 0.3548], ["Ga", 0.5, 0.5, 0.3548], ["Ga", 0.6667, 0.8333, 0.3548], ["Ga", 0.5, 0.0, 0.3548], ["Ga", 0.6667, 0.3333, 0.3548], ["Ga", 0.8333, 0.6667, 0.3548], ["Ga", 0.8333, 0.1667, 0.3548], ["N", 0.1667, 0.6667, 0.3419], ["N", 0.3333, 1.0, 0.3419], ["N", 0.1667, 0.1667, 0.3419], ["N", 0.3333, 0.5, 0.3419], ["N", 0.5, 0.8333, 0.3419], ["N", 0.5, 0.3333, 0.3419], ["N", 0.6667, 0.6667, 0.3419], ["N", 0.8333, 1.0, 0.3419], ["N", 0.6667, 0.1667, 0.3419], ["N", 0.8333, 0.5, 0.3419], ["N", 0.0, 0.8333, 0.3419], ["N", 1.0, 0.3333, 0.3419], ["H", 0.3333, 1.0, 0.3214], ["H", 0.1667, 0.1667, 0.3214], ["H", 0.3333, 0.5, 0.3214], ["H", 0.5, 0.8333, 0.3214], ["H", 0.6667, 0.6667, 0.3214], ["H", 0.6667, 0.1667, 0.3214], ["H", 0.8333, 0.5, 0.3214], ["H", 0.0, 0.8333, 0.3214], ["H", 1.0, 0.3333, 0.3214], ["Ga", 0.0046, 0.4993, 0.0005], ["Ga", 0.1657, 0.8322, 0.9992], ["Ga", 0.9989, 0.0008, 0.0008], ["Ga", 0.1655, 0.3323, 0.9988], ["Ga", 0.3342, 0.6646, 0.0012], ["Ga", 0.3338, 0.1677, 0.9979], ["Ga", 0.4997, 0.5007, 0.9984], ["Ga", 0.667, 0.834, 0.0007], ["Ga", 0.4945, 0.9963, 0.9988], ["Ga", 0.6684, 0.3369, 0.9969], ["Ga", 0.8319, 0.6694, 0.0013], ["Ga", 0.8307, 0.1676, 0.9999], ["N", 0.1684, 0.6676, 0.0133], ["N", 0.33, 0.0, 0.0126], ["N", 0.1653, 0.1673, 0.0119], ["N", 0.3311, 0.4962, 0.0129], ["N", 0.5001, 0.8316, 0.0128], ["N", 0.5012, 0.3342, 0.0119], ["N", 0.6651, 0.6664, 0.0135], ["N", 0.8329, 0.0011, 0.0133], ["N", 0.6624, 0.1672, 0.0121], ["N", 0.8371, 0.5027, 0.0115], ["N", 0.0003, 0.8352, 0.0133], ["N", 0.0002, 0.3325, 0.0132], ["Ga", 0.167, 0.6672, 0.0522], ["Ga", 0.3331, 0.0004, 0.0514], ["Ga", 0.1672, 0.1673, 0.0515], ["Ga", 0.3333, 0.499, 0.0518], ["Ga", 0.5002, 0.8336, 0.052], ["Ga", 0.5004, 0.3334, 0.051], ["Ga", 0.6658, 0.6661, 0.0522], ["Ga", 0.8334, 0.0004, 0.0522], ["Ga", 0.6656, 0.167, 0.0512], ["Ga", 0.8333, 0.4995, 0.0515], ["Ga", 0.0006, 0.8338, 0.0522], ["Ga", 0.0004, 0.333, 0.052], ["N", 0.0, 0.5, 0.065], ["N", 0.1667, 0.8333, 0.065], ["N", 0.0, 0.0, 0.065], ["N", 0.1667, 0.3333, 0.065], ["N", 0.3333, 0.6667, 0.065], ["N", 0.3333, 0.1667, 0.065], ["N", 0.5, 0.5, 0.065], ["N", 0.6667, 0.8333, 0.065], ["N", 0.5, 0.0, 0.065], ["N", 0.6667, 0.3333, 0.065], ["N", 0.8333, 0.6667, 0.065], ["N", 0.8333, 0.1667, 0.065], ["Ga", 0.0, 0.5, 0.1043], ["Ga", 0.1667, 0.8333, 0.1043], ["Ga", 0.0, 0.0, 0.1043], ["Ga", 0.1667, 0.3333, 0.1043], ["Ga", 0.3333, 0.6667, 0.1043], ["Ga", 0.3333, 0.1667, 0.1043], ["Ga", 0.5, 0.5, 0.1043], ["Ga", 0.6667, 0.8333, 0.1043], ["Ga", 0.5, 0.0, 0.1043], ["Ga", 0.6667, 0.3333, 0.1043], ["Ga", 0.8333, 0.6667, 0.1043], ["Ga", 0.8333, 0.1667, 0.1043], ["N", 0.1667, 0.6667, 0.1172], ["N", 0.3333, 1.0, 0.1172], ["N", 0.1667, 0.1667, 0.1172], ["N", 0.3333, 0.5, 0.1172], ["N", 0.5, 0.8333, 0.1172], ["N", 0.5, 0.3333, 0.1172], ["N", 0.6667, 0.6667, 0.1172], ["N", 0.8333, 1.0, 0.1172], ["N", 0.6667, 0.1667, 0.1172], ["N", 0.8333, 0.5, 0.1172], ["N", 0.0, 0.8333, 0.1172], ["N", 1.0, 0.3333, 0.1172], ["Ga", 0.1667, 0.6667, 0.1564], ["Ga", 0.3333, 1.0, 0.1564], ["Ga", 0.1667, 0.1667, 0.1564], ["Ga", 0.3333, 0.5, 0.1564], ["Ga", 0.5, 0.8333, 0.1564], ["Ga", 0.5, 0.3333, 0.1564], ["Ga", 0.6667, 0.6667, 0.1564], ["Ga", 0.8333, 1.0, 0.1564], ["Ga", 0.6667, 0.1667, 0.1564], ["Ga", 0.8333, 0.5, 0.1564], ["Ga", 0.0, 0.8333, 0.1564], ["Ga", 1.0, 0.3333, 0.1564], ["N", 0.0, 0.5, 0.1693], ["N", 0.1667, 0.8333, 0.1693], ["N", 0.0, 0.0, 0.1693], ["N", 0.1667, 0.3333, 0.1693], ["N", 0.3333, 0.6667, 0.1693], ["N", 0.3333, 0.1667, 0.1693], ["N", 0.5, 0.5, 0.1693], ["N", 0.6667, 0.8333, 0.1693], ["N", 0.5, 0.0, 0.1693], ["N", 0.6667, 0.3333, 0.1693], ["N", 0.8333, 0.6667, 0.1693], ["N", 0.8333, 0.1667, 0.1693], ["Ga", 0.0, 0.5, 0.2086], ["Ga", 0.1667, 0.8333, 0.2086], ["Ga", 0.0, 0.0, 0.2086], ["Ga", 0.1667, 0.3333, 0.2086], ["Ga", 0.3333, 0.6667, 0.2086], ["Ga", 0.3333, 0.1667, 0.2086], ["Ga", 0.5, 0.5, 0.2086], ["Ga", 0.6667, 0.8333, 0.2086], ["Ga", 0.5, 0.0, 0.2086], ["Ga", 0.6667, 0.3333, 0.2086], ["Ga", 0.8333, 0.6667, 0.2086], ["Ga", 0.8333, 0.1667, 0.2086], ["N", 0.1667, 0.6667, 0.2214], ["N", 0.3333, 1.0, 0.2214], ["N", 0.1667, 0.1667, 0.2214], ["N", 0.3333, 0.5, 0.2214], ["N", 0.5, 0.8333, 0.2214], ["N", 0.5, 0.3333, 0.2214], ["N", 0.6667, 0.6667, 0.2214], ["N", 0.8333, 1.0, 0.2214], ["N", 0.6667, 0.1667, 0.2214], ["N", 0.8333, 0.5, 0.2214], ["N", 0.0, 0.8333, 0.2214], ["N", 1.0, 0.3333, 0.2214], ["H", 0.3333, 1.0, 0.2419], ["H", 0.1667, 0.1667, 0.2419], ["H", 0.3333, 0.5, 0.2419], ["H", 0.5, 0.8333, 0.2419], ["H", 0.6667, 0.6667, 0.2419], ["H", 0.6667, 0.1667, 0.2419], ["H", 0.8333, 0.5, 0.2419], ["H", 0.0, 0.8333, 0.2419], ["H", 1.0, 0.3333, 0.2419], ["O", 0.2066, 0.3799, 0.8574], ["Si", 0.2182, 0.4775, 0.7072], ["Ca", 0.0331, 0.6588, 0.6266], ["O", 0.3259, 0.7016, 0.5991], ["Ca", 0.7899, 0.1105, 0.6493], ["Ca", 0.2169, 0.9434, 0.8435], ["O", 0.4785, 0.4922, 0.6556], ["O", 0.4948, 0.4795, 0.8253], ["O", 0.2598, 0.8986, 0.802], ["Ca", 0.7593, 0.7357, 0.8814], ["Si", 0.6022, 0.8292, 0.839], ["O", 0.1489, 0.5102, 0.8187], ["O", 0.8379, 0.7014, 0.9638], ["O", 0.4679, 0.3971, 0.7757], ["O", 0.6806, 0.354, 0.9602], ["O", 0.657, 0.5403, 0.7422], ["O", 0.6991, 0.3584, 0.7737], ["O", 0.6895, 0.8135, 0.5985], ["O", 0.3182, 0.1704, 0.9617], ["Si", 0.6153, 0.9655, 0.8919], ["Ca", 0.4975, 0.3456, 0.9397], ["O", 0.7295, 0.5473, 0.848], ["Si", 0.1378, 0.3633, 0.8278], ["Ca", 0.6348, 0.4634, 0.6267], ["O", 0.475, 0.9692, 0.963], ["O", 0.2393, 0.3308, 0.8064], ["O", 0.6905, 0.3353, 0.5983], ["Si", 0.0468, 0.7252, 0.8803], ["Si", 0.2088, 0.8647, 0.7713], ["O", 0.1672, 0.7249, 0.8615], ["Si", 0.6923, 0.5071, 0.7103], ["O", 0.0072, 0.1604, 0.6606], ["O", 0.1477, 0.688, 0.7711], ["O", 0.9989, 0.8255, 0.8657], ["Ca", 0.409, 0.3824, 0.8679], ["O", 0.9777, 0.2456, 0.8214], ["Si", 0.6696, 0.9741, 0.7162], ["O", 0.0393, 0.5046, 0.9629], ["O", 0.9768, 0.9833, 0.9617], ["O", 0.1978, 0.5342, 0.9193], ["Ca", 0.6187, 0.7379, 0.6683], ["O", 0.1832, 0.3437, 0.6015], ["Si", 0.1008, 0.1877, 0.6869], ["Si", 0.3946, 0.4501, 0.7983], ["Ca", 0.1754, 0.9902, 0.9388], ["O", 0.8193, 0.3667, 0.8435], ["O", 0.8977, 0.5625, 0.8848], ["Ca", 0.3205, 0.7198, 0.8086], ["O", 0.5323, 0.5527, 0.8963], ["O", 0.3081, 0.112, 0.6026], ["O", 0.1048, 0.313, 0.7063], ["O", 0.0717, 0.6412, 0.7211], ["O", 0.7948, 0.0439, 0.737], ["O", 0.6837, 0.9083, 0.868], ["O", 0.4558, 0.1379, 0.9134], ["Si", 0.8267, 0.8202, 0.6113], ["Si", 0.1595, 0.6931, 0.6931], ["O", 0.1456, 0.8131, 0.9628], ["Ca", 0.9298, 0.4239, 0.8029], ["O", 0.532, 0.3867, 0.6986], ["O", 0.2314, 0.5486, 0.7367], ["O", 0.8292, 0.172, 0.964], ["Ca", 0.7655, 0.2738, 0.7391], ["Ca", 0.7784, 0.1393, 0.8433], ["O", 0.4421, 0.7189, 0.8444], ["O", 0.8371, 0.6787, 0.6017], ["O", 0.5203, 0.8225, 0.7266], ["Ca", 0.976, 0.8528, 0.6762], ["Si", 0.6625, 0.5937, 0.8243], ["O", 0.1942, 0.5678, 0.6844], ["O", 0.8165, 0.8129, 0.6434], ["Ca", 0.9924, 0.0195, 0.7466], ["O", 0.637, 0.3321, 0.8813], ["Ca", 0.9477, 0.1507, 0.9353], ["O", 0.4861, 0.8343, 0.906], ["Ca", 0.3586, 0.5343, 0.6213], ["Ca", 0.3172, 0.8119, 0.9369], ["O", 0.1058, 0.7752, 0.9105], ["Ca", 0.9508, 0.6155, 0.9406], ["Si", 0.639, 0.4605, 0.7715], ["O", 0.5054, 0.4908, 0.5994], ["O", 0.1549, 0.3483, 0.9603], ["Si", 0.8271, 0.3303, 0.6107], ["O", 0.8342, 0.1926, 0.6008], ["O", 0.0556, 0.0496, 0.7043], ["O", 0.1393, 0.9652, 0.642], ["O", 0.0721, 0.7133, 0.6703], ["O", 0.3759, 0.4993, 0.7034], ["O", 0.1062, 0.9143, 0.7601], ["O", 0.4873, 0.7791, 0.6402], ["Ca", 0.1289, 0.1531, 0.6244], ["O", 0.6919, 0.7461, 0.833], ["O", 0.3176, 0.6376, 0.9635], ["Si", 0.1763, 0.4997, 0.9509], ["O", 0.4125, 0.5937, 0.7867], ["O", 0.2674, 0.2626, 0.6762], ["O", 0.6928, 0.8344, 0.9633], ["O", 0.9657, 0.4743, 0.5993], ["O", 0.8346, 0.8399, 0.9201], ["O", 0.7416, 0.652, 0.6942], ["Si", 0.4226, 0.9035, 0.7245], ["Si", 0.0972, 0.5703, 0.7476], ["O", 0.9774, 0.4234, 0.7575], ["O", 0.8134, 0.3288, 0.6425], ["Si", 0.2404, 0.9628, 0.6193], ["O", 0.7464, 0.081, 0.9085], ["O", 0.7776, 0.4288, 0.7114], ["O", 0.3843, 0.1527, 0.8624], ["O", 0.5363, 0.9694, 0.5986], ["O", 0.3113, 0.8328, 0.7004], ["O", 0.5649, 0.0605, 0.8729], ["Si", 0.4159, 0.4037, 0.6826], ["Ca", 0.6437, 0.1491, 0.9429], ["O", 0.7159, 0.5879, 0.7942], ["Si", 0.7753, 0.4454, 0.8645], ["Si", 0.8322, 0.8365, 0.9522], ["Ca", 0.4835, 0.6129, 0.7452], ["O", 0.5, 0.513, 0.9625], ["O", 0.6353, 0.9496, 0.8182], ["Si", 0.43, 0.842, 0.6179], ["Si", 0.5039, 0.1643, 0.8827], ["Ca", 0.516, 0.6661, 0.9337], ["O", 0.1479, 0.8347, 0.5979], ["Ca", 0.2766, 0.605, 0.8763], ["O", 0.3504, 0.9137, 0.7515], ["O", 0.3394, 0.9064, 0.6322], ["O", 0.5689, 0.0517, 0.7174], ["O", 0.9621, 0.9648, 0.5995], ["O", 0.7064, 0.9574, 0.686]]}, "structure_after_r2scan": {"lattice_angstrom": [[9.567, 5.524, 0.0], [-9.567, 5.524, 0.0], [0.0, 0.0, 49.803]], "sites_fractional": [["Ga", 0.9987, 0.4986, 0.5622], ["Ga", 0.1643, 0.834, 0.5623], ["Ga", 0.9978, 0.9997, 0.5621], ["Ga", 0.1723, 0.3408, 0.5657], ["Ga", 0.3335, 0.6725, 0.5626], ["Ga", 0.3338, 0.1601, 0.5647], ["Ga", 0.5038, 0.4998, 0.5633], ["Ga", 0.6682, 0.8323, 0.5623], ["Ga", 0.507, 0.9994, 0.5631], ["Ga", 0.6677, 0.3334, 0.5625], ["Ga", 0.8337, 0.6685, 0.5631], ["Ga", 0.8356, 0.1682, 0.5636], ["N", 0.1643, 0.6666, 0.5506], ["N", 0.3368, 0.9969, 0.5508], ["N", 0.1692, 0.1682, 0.5522], ["N", 0.3373, 0.5061, 0.5511], ["N", 0.5023, 0.8321, 0.5497], ["N", 0.4978, 0.3275, 0.5511], ["N", 0.6686, 0.6661, 0.5495], ["N", 0.8333, 0.0033, 0.55], ["N", 0.6692, 0.1677, 0.5503], ["N", 0.8336, 0.5027, 0.5502], ["N", 0.9994, 0.8344, 0.5497], ["N", 0.0035, 0.3343, 0.5506], ["Ga", 0.1663, 0.6665, 0.5111], ["Ga", 0.3343, 0.0001, 0.5114], ["Ga", 0.1674, 0.1676, 0.5121], ["Ga", 0.3338, 0.5007, 0.5117], ["Ga", 0.5005, 0.833, 0.5109], ["Ga", 0.4994, 0.3323, 0.5116], ["Ga", 0.6669, 0.6664, 0.5109], ["Ga", 0.8331, 0.0008, 0.511], ["Ga", 0.6671, 0.1666, 0.5112], ["Ga", 0.8333, 0.5009, 0.5111], ["Ga", 0.9994, 0.8331, 0.5108], ["Ga", 0.0009, 0.333, 0.5115], ["N", 0.0, 0.5, 0.4984], ["N", 0.1667, 0.8333, 0.4984], ["N", 0.0, 0.0, 0.4984], ["N", 0.1667, 0.3333, 0.4984], ["N", 0.3333, 0.6667, 0.4984], ["N", 0.3333, 0.1667, 0.4984], ["N", 0.5, 0.5, 0.4984], ["N", 0.6667, 0.8333, 0.4984], ["N", 0.5, 0.0, 0.4984], ["N", 0.6667, 0.3333, 0.4984], ["N", 0.8333, 0.6667, 0.4984], ["N", 0.8333, 0.1667, 0.4984], ["Ga", 0.0, 0.5, 0.4591], ["Ga", 0.1667, 0.8333, 0.4591], ["Ga", 0.0, 0.0, 0.4591], ["Ga", 0.1667, 0.3333, 0.4591], ["Ga", 0.3333, 0.6667, 0.4591], ["Ga", 0.3333, 0.1667, 0.4591], ["Ga", 0.5, 0.5, 0.4591], ["Ga", 0.6667, 0.8333, 0.4591], ["Ga", 0.5, 0.0, 0.4591], ["Ga", 0.6667, 0.3333, 0.4591], ["Ga", 0.8333, 0.6667, 0.4591], ["Ga", 0.8333, 0.1667, 0.4591], ["N", 0.1667, 0.6667, 0.4462], ["N", 0.3333, 1.0, 0.4462], ["N", 0.1667, 0.1667, 0.4462], ["N", 0.3333, 0.5, 0.4462], ["N", 0.5, 0.8333, 0.4462], ["N", 0.5, 0.3333, 0.4462], ["N", 0.6667, 0.6667, 0.4462], ["N", 0.8333, 1.0, 0.4462], ["N", 0.6667, 0.1667, 0.4462], ["N", 0.8333, 0.5, 0.4462], ["N", 0.0, 0.8333, 0.4462], ["N", 1.0, 0.3333, 0.4462], ["Ga", 0.1667, 0.6667, 0.4069], ["Ga", 0.3333, 1.0, 0.4069], ["Ga", 0.1667, 0.1667, 0.4069], ["Ga", 0.3333, 0.5, 0.4069], ["Ga", 0.5, 0.8333, 0.4069], ["Ga", 0.5, 0.3333, 0.4069], ["Ga", 0.6667, 0.6667, 0.4069], ["Ga", 0.8333, 1.0, 0.4069], ["Ga", 0.6667, 0.1667, 0.4069], ["Ga", 0.8333, 0.5, 0.4069], ["Ga", 0.0, 0.8333, 0.4069], ["Ga", 1.0, 0.3333, 0.4069], ["N", 0.0, 0.5, 0.3941], ["N", 0.1667, 0.8333, 0.3941], ["N", 0.0, 0.0, 0.3941], ["N", 0.1667, 0.3333, 0.3941], ["N", 0.3333, 0.6667, 0.3941], ["N", 0.3333, 0.1667, 0.3941], ["N", 0.5, 0.5, 0.3941], ["N", 0.6667, 0.8333, 0.3941], ["N", 0.5, 0.0, 0.3941], ["N", 0.6667, 0.3333, 0.3941], ["N", 0.8333, 0.6667, 0.3941], ["N", 0.8333, 0.1667, 0.3941], ["Ga", 0.0, 0.5, 0.3548], ["Ga", 0.1667, 0.8333, 0.3548], ["Ga", 0.0, 0.0, 0.3548], ["Ga", 0.1667, 0.3333, 0.3548], ["Ga", 0.3333, 0.6667, 0.3548], ["Ga", 0.3333, 0.1667, 0.3548], ["Ga", 0.5, 0.5, 0.3548], ["Ga", 0.6667, 0.8333, 0.3548], ["Ga", 0.5, 0.0, 0.3548], ["Ga", 0.6667, 0.3333, 0.3548], ["Ga", 0.8333, 0.6667, 0.3548], ["Ga", 0.8333, 0.1667, 0.3548], ["N", 0.1667, 0.6667, 0.3419], ["N", 0.3333, 1.0, 0.3419], ["N", 0.1667, 0.1667, 0.3419], ["N", 0.3333, 0.5, 0.3419], ["N", 0.5, 0.8333, 0.3419], ["N", 0.5, 0.3333, 0.3419], ["N", 0.6667, 0.6667, 0.3419], ["N", 0.8333, 1.0, 0.3419], ["N", 0.6667, 0.1667, 0.3419], ["N", 0.8333, 0.5, 0.3419], ["N", 0.0, 0.8333, 0.3419], ["N", 1.0, 0.3333, 0.3419], ["H", 0.3333, 1.0, 0.3214], ["H", 0.1667, 0.1667, 0.3214], ["H", 0.3333, 0.5, 0.3214], ["H", 0.5, 0.8333, 0.3214], ["H", 0.6667, 0.6667, 0.3214], ["H", 0.6667, 0.1667, 0.3214], ["H", 0.8333, 0.5, 0.3214], ["H", 0.0, 0.8333, 0.3214], ["H", 1.0, 0.3333, 0.3214], ["Ga", 0.0048, 0.4996, 0.0005], ["Ga", 0.1656, 0.8324, 0.9998], ["Ga", 0.9985, 0.0011, 0.0019], ["Ga", 0.1663, 0.3337, 0.9993], ["Ga", 0.3342, 0.6654, 0.0017], ["Ga", 0.332, 0.1661, 0.9984], ["Ga", 0.4993, 0.5012, 0.9986], ["Ga", 0.6668, 0.8339, 0.0008], ["Ga", 0.495, 0.997, 0.9996], ["Ga", 0.6681, 0.3367, 0.9979], ["Ga", 0.8322, 0.6695, 0.0017], ["Ga", 0.8312, 0.1677, 0.0008], ["N", 0.1681, 0.6674, 0.0134], ["N", 0.3301, 0.9998, 0.0129], ["N", 0.1652, 0.1683, 0.0122], ["N", 0.3317, 0.4973, 0.013], ["N", 0.5005, 0.8319, 0.013], ["N", 0.4999, 0.3339, 0.0119], ["N", 0.6651, 0.6665, 0.0135], ["N", 0.8319, 0.0004, 0.0136], ["N", 0.6629, 0.1674, 0.0125], ["N", 0.8378, 0.5032, 0.0117], ["N", 0.0003, 0.8354, 0.0136], ["N", 0.0012, 0.3336, 0.0133], ["Ga", 0.1668, 0.6671, 0.0523], ["Ga", 0.333, 0.0004, 0.0517], ["Ga", 0.1673, 0.1676, 0.0518], ["Ga", 0.3333, 0.4991, 0.052], ["Ga", 0.5003, 0.8336, 0.0522], ["Ga", 0.5001, 0.3333, 0.0511], ["Ga", 0.6657, 0.6661, 0.0522], ["Ga", 0.833, 0.0001, 0.0524], ["Ga", 0.6656, 0.167, 0.0515], ["Ga", 0.8336, 0.4996, 0.0516], ["Ga", 0.0006, 0.8337, 0.0524], ["Ga", 0.0006, 0.3333, 0.0521], ["N", 0.0, 0.5, 0.065], ["N", 0.1667, 0.8333, 0.065], ["N", 0.0, 0.0, 0.065], ["N", 0.1667, 0.3333, 0.065], ["N", 0.3333, 0.6667, 0.065], ["N", 0.3333, 0.1667, 0.065], ["N", 0.5, 0.5, 0.065], ["N", 0.6667, 0.8333, 0.065], ["N", 0.5, 0.0, 0.065], ["N", 0.6667, 0.3333, 0.065], ["N", 0.8333, 0.6667, 0.065], ["N", 0.8333, 0.1667, 0.065], ["Ga", 0.0, 0.5, 0.1043], ["Ga", 0.1667, 0.8333, 0.1043], ["Ga", 0.0, 0.0, 0.1043], ["Ga", 0.1667, 0.3333, 0.1043], ["Ga", 0.3333, 0.6667, 0.1043], ["Ga", 0.3333, 0.1667, 0.1043], ["Ga", 0.5, 0.5, 0.1043], ["Ga", 0.6667, 0.8333, 0.1043], ["Ga", 0.5, 0.0, 0.1043], ["Ga", 0.6667, 0.3333, 0.1043], ["Ga", 0.8333, 0.6667, 0.1043], ["Ga", 0.8333, 0.1667, 0.1043], ["N", 0.1667, 0.6667, 0.1172], ["N", 0.3333, 1.0, 0.1172], ["N", 0.1667, 0.1667, 0.1172], ["N", 0.3333, 0.5, 0.1172], ["N", 0.5, 0.8333, 0.1172], ["N", 0.5, 0.3333, 0.1172], ["N", 0.6667, 0.6667, 0.1172], ["N", 0.8333, 1.0, 0.1172], ["N", 0.6667, 0.1667, 0.1172], ["N", 0.8333, 0.5, 0.1172], ["N", 0.0, 0.8333, 0.1172], ["N", 1.0, 0.3333, 0.1172], ["Ga", 0.1667, 0.6667, 0.1564], ["Ga", 0.3333, 1.0, 0.1564], ["Ga", 0.1667, 0.1667, 0.1564], ["Ga", 0.3333, 0.5, 0.1564], ["Ga", 0.5, 0.8333, 0.1564], ["Ga", 0.5, 0.3333, 0.1564], ["Ga", 0.6667, 0.6667, 0.1564], ["Ga", 0.8333, 1.0, 0.1564], ["Ga", 0.6667, 0.1667, 0.1564], ["Ga", 0.8333, 0.5, 0.1564], ["Ga", 0.0, 0.8333, 0.1564], ["Ga", 1.0, 0.3333, 0.1564], ["N", 0.0, 0.5, 0.1693], ["N", 0.1667, 0.8333, 0.1693], ["N", 0.0, 0.0, 0.1693], ["N", 0.1667, 0.3333, 0.1693], ["N", 0.3333, 0.6667, 0.1693], ["N", 0.3333, 0.1667, 0.1693], ["N", 0.5, 0.5, 0.1693], ["N", 0.6667, 0.8333, 0.1693], ["N", 0.5, 0.0, 0.1693], ["N", 0.6667, 0.3333, 0.1693], ["N", 0.8333, 0.6667, 0.1693], ["N", 0.8333, 0.1667, 0.1693], ["Ga", 0.0, 0.5, 0.2086], ["Ga", 0.1667, 0.8333, 0.2086], ["Ga", 0.0, 0.0, 0.2086], ["Ga", 0.1667, 0.3333, 0.2086], ["Ga", 0.3333, 0.6667, 0.2086], ["Ga", 0.3333, 0.1667, 0.2086], ["Ga", 0.5, 0.5, 0.2086], ["Ga", 0.6667, 0.8333, 0.2086], ["Ga", 0.5, 0.0, 0.2086], ["Ga", 0.6667, 0.3333, 0.2086], ["Ga", 0.8333, 0.6667, 0.2086], ["Ga", 0.8333, 0.1667, 0.2086], ["N", 0.1667, 0.6667, 0.2214], ["N", 0.3333, 1.0, 0.2214], ["N", 0.1667, 0.1667, 0.2214], ["N", 0.3333, 0.5, 0.2214], ["N", 0.5, 0.8333, 0.2214], ["N", 0.5, 0.3333, 0.2214], ["N", 0.6667, 0.6667, 0.2214], ["N", 0.8333, 1.0, 0.2214], ["N", 0.6667, 0.1667, 0.2214], ["N", 0.8333, 0.5, 0.2214], ["N", 0.0, 0.8333, 0.2214], ["N", 1.0, 0.3333, 0.2214], ["H", 0.3333, 1.0, 0.2419], ["H", 0.1667, 0.1667, 0.2419], ["H", 0.3333, 0.5, 0.2419], ["H", 0.5, 0.8333, 0.2419], ["H", 0.6667, 0.6667, 0.2419], ["H", 0.6667, 0.1667, 0.2419], ["H", 0.8333, 0.5, 0.2419], ["H", 0.0, 0.8333, 0.2419], ["H", 1.0, 0.3333, 0.2419], ["O", 0.2245, 0.4014, 0.8567], ["Si", 0.2392, 0.5006, 0.7064], ["Ca", 0.1152, 0.659, 0.6279], ["O", 0.3273, 0.7056, 0.6006], ["Ca", 0.8125, 0.1211, 0.6482], ["Ca", 0.2259, 0.9583, 0.8438], ["O", 0.508, 0.5164, 0.6558], ["O", 0.5086, 0.4965, 0.8252], ["O", 0.2762, 0.9176, 0.8024], ["Ca", 0.7672, 0.7493, 0.8818], ["Si", 0.6157, 0.8452, 0.8388], ["O", 0.1609, 0.5284, 0.8179], ["O", 0.8395, 0.7025, 0.9642], ["O", 0.4838, 0.4175, 0.7755], ["O", 0.6784, 0.3516, 0.9613], ["O", 0.6775, 0.5688, 0.743], ["O", 0.7125, 0.3763, 0.7728], ["O", 0.6934, 0.8287, 0.5985], ["O", 0.313, 0.1628, 0.9621], ["Si", 0.6228, 0.9765, 0.8918], ["Ca", 0.4936, 0.3389, 0.9415], ["O", 0.7445, 0.5645, 0.8483], ["Si", 0.1536, 0.3839, 0.8274], ["Ca", 0.668, 0.4942, 0.6259], ["O", 0.4787, 0.9721, 0.9638], ["O", 0.2546, 0.3535, 0.8056], ["O", 0.7016, 0.344, 0.5994], ["Si", 0.0578, 0.7362, 0.8805], ["Si", 0.2291, 0.8874, 0.7715], ["O", 0.1817, 0.7411, 0.8622], ["Si", 0.714, 0.5383, 0.711], ["O", 0.0334, 0.1852, 0.6599], ["O", 0.1725, 0.7121, 0.7707], ["O", 0.0086, 0.8365, 0.8664], ["Ca", 0.4232, 0.3977, 0.8677], ["O", 0.9932, 0.264, 0.8221], ["Si", 0.6898, 0.9986, 0.7163], ["O", 0.0407, 0.506, 0.9625], ["O", 0.9753, 0.9844, 0.9631], ["O", 0.2075, 0.5386, 0.9194], ["Ca", 0.6341, 0.7596, 0.6689], ["O", 0.1981, 0.3636, 0.6017], ["Si", 0.1263, 0.2105, 0.6861], ["Si", 0.4107, 0.471, 0.798], ["Ca", 0.1625, 0.9851, 0.9393], ["O", 0.8301, 0.38, 0.843], ["O", 0.9104, 0.5718, 0.8847], ["Ca", 0.3332, 0.7382, 0.8086], ["O", 0.5404, 0.5729, 0.895], ["O", 0.3131, 0.1142, 0.6018], ["O", 0.1286, 0.3355, 0.7055], ["O", 0.0931, 0.6669, 0.721], ["O", 0.8168, 0.0674, 0.7367], ["O", 0.6941, 0.9219, 0.8681], ["O", 0.4724, 0.1503, 0.9135], ["Si", 0.8324, 0.8352, 0.6108], ["Si", 0.181, 0.7187, 0.6932], ["O", 0.1464, 0.8138, 0.9633], ["Ca", 0.9429, 0.4381, 0.8026], ["O", 0.5539, 0.4144, 0.7004], ["O", 0.2494, 0.5688, 0.7361], ["O", 0.8315, 0.172, 0.9649], ["Ca", 0.7872, 0.3025, 0.7377], ["Ca", 0.7911, 0.1542, 0.8432], ["O", 0.4553, 0.7364, 0.844], ["O", 0.8357, 0.6927, 0.601], ["O", 0.541, 0.8489, 0.7274], ["Ca", 0.9919, 0.87, 0.6744], ["Si", 0.6765, 0.6095, 0.8245], ["O", 0.2138, 0.5922, 0.6841], ["O", 0.8262, 0.8373, 0.6431], ["Ca", 0.0126, 0.0383, 0.7454], ["O", 0.6476, 0.3472, 0.8807], ["Ca", 0.9517, 0.1537, 0.9365], ["O", 0.4914, 0.8449, 0.9055], ["Ca", 0.384, 0.5467, 0.6208], ["Ca", 0.3217, 0.819, 0.9376], ["O", 0.1127, 0.7824, 0.911], ["Ca", 0.9542, 0.6199, 0.9405], ["Si", 0.6548, 0.4806, 0.7712], ["O", 0.5201, 0.4959, 0.5991], ["O", 0.1577, 0.3515, 0.9606], ["Si", 0.8391, 0.3396, 0.6113], ["O", 0.8437, 0.2009, 0.6008], ["O", 0.0784, 0.0712, 0.7032], ["O", 0.1557, 0.989, 0.6427], ["O", 0.0952, 0.7357, 0.6697], ["O", 0.3982, 0.5266, 0.7025], ["O", 0.1244, 0.934, 0.7603], ["O", 0.4939, 0.7889, 0.6407], ["Ca", 0.143, 0.1678, 0.6227], ["O", 0.7053, 0.7618, 0.8331], ["O", 0.3186, 0.6412, 0.964], ["Si", 0.1794, 0.5029, 0.9509], ["O", 0.4319, 0.6165, 0.7867], ["O", 0.2941, 0.2868, 0.6765], ["O", 0.6918, 0.8324, 0.9632], ["O", 0.9767, 0.4842, 0.5999], ["O", 0.8479, 0.8475, 0.9207], ["O", 0.7604, 0.6835, 0.6955], ["Si", 0.4439, 0.9308, 0.725], ["Si", 0.1178, 0.594, 0.7472], ["O", 0.9957, 0.4491, 0.7575], ["O", 0.8329, 0.3351, 0.6432], ["Si", 0.2424, 0.9682, 0.6194], ["O", 0.7527, 0.0881, 0.9092], ["O", 0.804, 0.4651, 0.7119], ["O", 0.3938, 0.1661, 0.8632], ["O", 0.5364, 0.9789, 0.5988], ["O", 0.3324, 0.8576, 0.7009], ["O", 0.5774, 0.075, 0.8725], ["Si", 0.4411, 0.4289, 0.6827], ["Ca", 0.6477, 0.1509, 0.9438], ["O", 0.7313, 0.6032, 0.7948], ["Si", 0.7873, 0.4591, 0.8642], ["Si", 0.8337, 0.8378, 0.9527], ["Ca", 0.5024, 0.6371, 0.7451], ["O", 0.4992, 0.5123, 0.9625], ["O", 0.652, 0.9665, 0.818], ["Si", 0.4371, 0.8515, 0.6183], ["Si", 0.5163, 0.1783, 0.8827], ["Ca", 0.5135, 0.6663, 0.9341], ["O", 0.1463, 0.8348, 0.5993], ["Ca", 0.2967, 0.6243, 0.8773], ["O", 0.3726, 0.9413, 0.7521], ["O", 0.3373, 0.9054, 0.6328], ["O", 0.5906, 0.0781, 0.7179], ["O", 0.9695, 0.979, 0.5993], ["O", 0.7225, 0.9796, 0.686]]}, "definitions": "The barrier for holes is the channel's valence edge less the insulator's, and that for electrons is the insulator's conduction edge less the channel's. By our own rule, the glass's valence edge passes over one filled level for every 20 anions, which in oxides usually puts it 0.2 to 0.7 eV under the highest, and with nitrogen can put it further. Its conduction edge passes over up to as many empty levels that are spread over fewer than ten atoms.", "run_times": ["r²SCAN and HSE06 on the channel's crystal (4 atoms): 11 s on 16 vCPUs (Intel Xeon).", "melt, quench and vibrations of the glass with PET-MAD, 6 runs (115 atoms): 2,171 to 2,565 s each on 4 vCPUs (AMD EPYC).", "r²SCAN relaxation of the glass in the DFT code, 6 runs (115 atoms): 167 to 772 s each on 16 vCPUs (AMD EPYC, Intel Xeon).", "levels of the glass in the DFT code, once with HSE06 and twice with dielectric-dependent PBE0, 6 runs (115 atoms): 275 to 864 s each on 16 vCPUs (AMD EPYC, Intel Xeon).", "melt and quench of the insulator on the channel with PET-MAD, 10 runs (297 atoms): 1,211 to 1,948 s each on 16 vCPUs (AMD EPYC).", "r²SCAN relaxation of the stack in the DFT code, 10 runs (387 atoms): 378 to 1,116 s each on 16 vCPUs (AMD EPYC, Intel Xeon)."]}